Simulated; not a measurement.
{"material": "amorphous SiO₂/largely crystalline HfO₂ with an oxide layer of 50% Y and 50% Zr", "family": "dipole layers between amorphous silica and largely crystalline hafnia", "design": {"dopant": "Y", "codopant": "Zr", "share": 50}, "added_cations_1e14_per_cm2": {"Y": 3.63, "Zr": 3.63}, "method": "Learned potentials made this structure. NEP89 quenched the two films, and PET-MAD relaxed them, and then, with every mass set to 25 u, melted the middle of the stack at 5000 K, held it at 3200 K for 4.5 ps, cooled it to 1400 K in 9 ps and then to 100 K, and relaxed it. r²SCAN at 500 eV (PAW, Γ point, dipole correction) then relaxed it for up to 12 steps, towards 0.12 eV/Å. Atoms tagged 0 stayed where the potentials put them, and those tagged 2 moved as one body. The undoped stacks' and crystalline oxides' values were calculated beforehand in the DFT code, with the same PAW files. A threshold shift is the vacuum step of a blank, which is the same stack with a layer of HfO₂, less this stack's.", "check_against_measurements": "This method missed its check: for six elements, differences between mean shifts were 0.32 V off, where 0.25 was allowed and predicting no change gives 0.44. That supports a large change's direction, and not its size. The other quantities are unchecked. Measured with Y alone, in other stacks: −0.14 V for 0.1 nm of its oxide, and −0.22 V for 0.7 nm (Zheng et al., IEEE Transactions on Electron Devices, 2022). No measured shift was compared for Zr.", "limits": "There is no silicon channel, gate metal or fixed charge, and the layer was put at the interface by hand. The potentials have no explicit long-range electrostatics. PET-MAD's energies favour large dipoles more than r²SCAN's do, so it probably exaggerates differences between layers. The slab's free faces can set its gap. The melt's height is fixed by an assumed volume for each oxide, which the added thickness mostly repeats.", "note": "This is one small glass. Its step scatters from glass to glass by 0.6 to 1.2 V, depending on the layer, so only the mean of many is a prediction. A state's shares are as the DFT code divides it among the atoms, and another division would give other shares.", "zero_of_the_shifts": "The blank only adds HfO₂ to HfO₂, which should shift nothing, yet its vacuum step lies 0.26 ± 0.05 V from that of the stack with no layer, for an unknown cause. So the zero of these shifts is unsure by about that much, and those from the blank were mostly more negative than the measured ones.", "threshold_shift_of_all_cells_V": {"mean": -0.286, "standard_error": 0.068, "cells": 128, "mean_from_the_stack_with_no_layer": -0.021}, "r2SCAN": {"vacuum_step_hafnia_less_silica_eV": -1.092, "slab_gap_eV": 3.642, "highest_filled_state_shares": {"Si": 0.0, "O": 0.95, "Hf": 0.05, "Zr": 0.0, "Y": 0.0}, "lowest_empty_state_shares": {"Si": 0.01, "O": 0.33, "Hf": 0.03, "Zr": 0.61, "Y": 0.02}, "threshold_shift_V": -0.84, "largest_force_left_eV_per_angstrom": 0.068, "dopants": {"Y": {"effective_coordination_number": 4.78, "oxygen_bond_angstrom": 2.242, "share_of_its_oxygens_on_Si": 0.47, "share_of_its_oxygens_on_Hf": 0.47}, "Zr": {"effective_coordination_number": 5.15, "oxygen_bond_angstrom": 2.068, "share_of_its_oxygens_on_Si": 0.4, "share_of_its_oxygens_on_Hf": 0.65}}, "Si_O_Si_bridges": 41, "oxygens_on_one_Si": 14, "O_O_bonds": 0}, "structure_from_the_learned_potentials": {"cell_angstrom": [10.5, 10.5, 29.0], "elements": "Si O O O O Si Si O O O Si O Si O O Si Si O Si Si O O O O O O O Si O O Si O O O O O O O Si O Si Si O O Si O Si O O O O Si O O O O Si O O O Si O O Si O O Si O O Si Si Si O Hf Hf O O O O O O O O Hf O Hf O O O O O Hf O Hf O Hf O O O O O Hf Hf O O Hf Hf O O O O O Hf Hf O O O O Hf Hf O O O O Hf Hf O O O O Hf Hf O O Hf Hf O Hf Hf O O O Hf O O O Zr O Zr O O Y O O Y Y O Zr O O Y O O O O Zr", "tags": "0000010110110111001010101011001011000011011001010110110111100001101001002212221211111122212121211221211122121112221111221221121112222221122122111111111111111111111111", "positions_angstrom": [[2.89, 8.423, 5.753], [7.888, 6.806, 6.102], [8.286, 2.009, 7.08], [9.665, 8.575, 5.605], [4.387, 8.602, 5.178], [3.062, 0.399, 11.701], [6.776, 9.222, 8.635], [0.876, 2.8, 10.614], [8.962, 6.709, 13.236], [8.072, 8.752, 7.771], [0.546, 9.481, 16.727], [1.486, 9.456, 14.054], [1.938, 3.24, 6.82], [7.198, 10.5, 9.469], [10.273, 4.508, 14.106], [7.89, 4.586, 9.142], [1.843, 8.073, 8.294], [3.144, 2.26, 6.341], [0.609, 10.118, 12.913], [1.388, 6.0, 6.295], [6.073, 1.967, 10.58], [4.971, 0.527, 5.588], [9.71, 9.253, 15.822], [1.742, 9.541, 5.396], [8.519, 7.65, 10.899], [8.966, 5.626, 8.29], [1.511, 10.355, 11.57], [8.865, 5.361, 14.129], [0.643, 9.047, 7.753], [0.4, 2.81, 6.516], [9.944, 2.217, 9.932], [2.182, 4.626, 6.057], [6.171, 7.206, 12.145], [3.718, 0.66, 10.216], [7.006, 9.18, 5.343], [5.868, 2.868, 6.032], [1.496, 6.551, 7.827], [10.315, 5.756, 5.998], [2.037, 6.766, 11.138], [3.752, 3.183, 10.133], [8.16, 8.385, 6.177], [7.302, 0.886, 10.81], [6.954, 10.488, 12.12], [10.125, 0.452, 6.126], [8.85, 5.644, 6.666], [7.121, 5.491, 10.26], [0.329, 9.528, 6.215], [2.192, 7.853, 9.874], [4.987, 1.571, 8.092], [8.877, 1.398, 10.89], [2.99, 7.007, 12.412], [9.874, 1.693, 7.097], [9.015, 3.526, 9.621], [6.3, 8.021, 9.641], [2.157, 7.042, 5.318], [2.983, 1.667, 12.673], [7.026, 7.066, 10.736], [0.482, 6.921, 11.596], [9.843, 9.162, 12.526], [5.635, 9.435, 7.508], [4.702, 1.822, 6.499], [6.578, 3.609, 8.394], [3.113, 8.473, 7.37], [9.631, 7.619, 12.082], [9.277, 2.8, 15.906], [1.97, 3.516, 8.405], [2.197, 3.694, 9.971], [10.328, 1.296, 8.582], [8.047, 4.34, 6.202], [4.666, 1.874, 9.693], [7.188, 3.207, 6.924], [5.518, 9.542, 5.895], [3.523, 2.039, 21.994], [0.022, 0.569, 23.388], [3.372, 4.688, 15.956], [7.018, 2.038, 21.999], [5.267, 4.526, 23.764], [5.273, 6.967, 23.815], [1.646, 5.854, 19.748], [5.274, 9.776, 23.76], [1.316, 0.769, 19.614], [8.938, 5.874, 15.716], [8.783, 0.614, 19.292], [3.666, 9.949, 19.491], [3.405, 1.072, 18.279], [10.225, 4.845, 19.712], [0.019, 4.567, 21.807], [0.017, 7.29, 22.002], [0.028, 9.818, 21.803], [10.463, 8.744, 18.113], [1.775, 9.773, 23.758], [5.36, 7.361, 18.477], [3.52, 4.567, 21.809], [3.483, 4.864, 19.71], [0.02, 2.041, 22.001], [7.096, 4.739, 19.668], [2.078, 8.639, 19.759], [3.52, 7.288, 22.005], [8.768, 4.526, 23.763], [6.966, 6.397, 17.781], [7.025, 7.286, 21.996], [5.103, 2.257, 18.486], [0.085, 4.588, 16.337], [1.711, 3.287, 15.901], [1.774, 1.714, 23.811], [3.523, 0.568, 23.386], [8.343, 7.55, 16.853], [8.766, 6.971, 23.822], [7.124, 9.032, 17.946], [6.719, 3.517, 18.04], [5.145, 3.411, 20.18], [3.526, 9.813, 21.804], [7.021, 5.82, 23.391], [8.769, 3.156, 22.29], [5.324, 5.897, 19.885], [8.736, 8.715, 20.264], [3.593, 6.37, 18.076], [8.731, 3.468, 20.208], [7.019, 0.571, 23.39], [8.77, 8.406, 22.287], [5.745, 1.31, 16.826], [1.768, 4.523, 23.763], [8.774, 9.779, 23.755], [5.287, 8.618, 20.117], [1.714, 2.238, 18.365], [1.77, 8.404, 22.287], [3.504, 3.661, 17.971], [0.605, 0.612, 16.859], [4.875, 9.34, 14.697], [5.268, 1.719, 23.817], [5.27, 3.158, 22.289], [5.273, 8.404, 22.288], [1.764, 6.965, 23.817], [7.021, 9.816, 21.806], [0.016, 5.819, 23.393], [7.218, 10.017, 19.744], [1.97, 3.318, 20.095], [1.771, 3.156, 22.287], [3.518, 5.818, 23.394], [10.296, 6.11, 17.866], [8.768, 1.719, 23.816], [7.022, 4.564, 21.808], [10.326, 9.987, 19.742], [1.697, 5.929, 16.227], [0.16, 3.579, 18.117], [4.064, 9.685, 12.217], [5.757, 9.135, 12.91], [7.579, 0.656, 15.28], [1.584, 7.119, 18.128], [2.143, 5.182, 10.599], [5.514, 0.671, 19.673], [7.017, 2.972, 15.911], [7.172, 8.27, 15.5], [4.326, 6.403, 15.134], [5.19, 5.218, 13.595], [2.919, 7.983, 14.536], [0.019, 1.044, 13.576], [6.057, 9.883, 16.279], [7.453, 4.58, 13.961], [3.124, 4.406, 13.919], [1.569, 3.017, 13.62], [1.9, 8.626, 16.561], [4.495, 9.117, 17.724], [5.17, 3.911, 15.407], [8.627, 5.956, 19.833], [9.518, 0.908, 15.366]]}, "structure_after_r2SCAN": {"cell_angstrom": [10.5, 10.5, 29.0], "elements": "Si O O O O Si Si O O O Si O Si O O Si Si O Si Si O O O O O O O Si O O Si O O O O O O O Si O Si Si O O Si O Si O O O O Si O O O O Si O O O Si O O Si O O Si O O Si Si Si O Hf Hf O O O O O O O O Hf O Hf O O O O O Hf O Hf O Hf O O O O O Hf Hf O O Hf Hf O O O O O Hf Hf O O O O Hf Hf O O O O Hf Hf O O O O Hf Hf O O Hf Hf O Hf Hf O O O Hf O O O Zr O Zr O O Y O O Y Y O Zr O O Y O O O O Zr", "tags": "0000010110110111001010101011001011000011011001010110110111100001101001002212221211111122212121211221211122121112221111221221121112222221122122111111111111111111111111", "positions_angstrom": [[2.89, 8.423, 5.753], [7.888, 6.806, 6.102], [8.286, 2.009, 7.08], [9.665, 8.575, 5.605], [4.387, 8.602, 5.178], [3.099, 0.177, 11.525], [6.776, 9.222, 8.635], [0.894, 2.758, 10.626], [8.971, 6.462, 12.99], [8.072, 8.752, 7.771], [0.577, 9.171, 16.434], [1.588, 9.244, 13.872], [1.938, 3.24, 6.82], [7.222, 10.501, 9.442], [10.324, 4.253, 13.79], [7.907, 4.554, 9.114], [1.843, 8.073, 8.294], [3.144, 2.26, 6.341], [0.693, 9.904, 12.748], [1.388, 6.0, 6.295], [6.051, 1.908, 10.578], [4.971, 0.527, 5.588], [9.767, 8.942, 15.502], [1.742, 9.541, 5.396], [8.512, 7.606, 10.759], [8.966, 5.626, 8.29], [1.546, 10.149, 11.377], [8.91, 5.081, 13.834], [0.643, 9.047, 7.753], [0.4, 2.81, 6.516], [9.946, 2.198, 9.938], [2.182, 4.626, 6.057], [6.186, 7.06, 12.057], [3.697, 0.563, 10.05], [7.006, 9.18, 5.343], [5.868, 2.868, 6.032], [1.496, 6.551, 7.827], [10.315, 5.756, 5.998], [2.057, 6.699, 11.049], [3.749, 3.103, 10.149], [8.16, 8.385, 6.177], [7.304, 0.855, 10.802], [6.975, 10.434, 12.086], [10.125, 0.452, 6.126], [8.85, 5.644, 6.666], [7.104, 5.432, 10.209], [0.329, 9.528, 6.215], [2.246, 7.83, 9.844], [4.987, 1.571, 8.092], [8.865, 1.4, 10.886], [2.989, 6.905, 12.327], [9.874, 1.693, 7.097], [9.046, 3.518, 9.602], [6.275, 8.011, 9.619], [2.157, 7.042, 5.318], [3.063, 1.401, 12.541], [7.024, 7.002, 10.649], [0.475, 6.787, 11.397], [9.886, 8.979, 12.428], [5.635, 9.435, 7.508], [4.702, 1.822, 6.499], [6.578, 3.609, 8.394], [3.113, 8.473, 7.37], [9.637, 7.468, 11.921], [9.316, 2.543, 15.61], [1.97, 3.516, 8.405], [2.216, 3.642, 9.959], [10.328, 1.296, 8.582], [8.047, 4.34, 6.202], [4.658, 1.811, 9.681], [7.188, 3.207, 6.924], [5.518, 9.542, 5.895], [3.592, 1.664, 21.646], [0.091, 0.193, 23.039], [3.442, 4.413, 15.681], [7.087, 1.663, 21.65], [5.336, 4.151, 23.416], [5.342, 6.592, 23.467], [1.713, 5.502, 19.436], [5.343, 9.4, 23.412], [1.348, 0.438, 19.293], [8.985, 5.576, 15.419], [8.814, 0.266, 18.951], [3.733, 9.588, 19.152], [3.452, 0.72, 17.97], [10.291, 4.489, 19.387], [0.088, 4.191, 21.459], [0.086, 6.915, 21.654], [0.096, 9.442, 21.455], [10.463, 8.404, 17.787], [1.844, 9.398, 23.41], [5.423, 6.986, 18.126], [3.589, 4.192, 21.46], [3.55, 4.518, 19.381], [0.089, 1.666, 21.653], [7.168, 4.375, 19.327], [2.118, 8.29, 19.438], [3.589, 6.912, 21.656], [8.837, 4.151, 23.414], [7.043, 6.064, 17.438], [7.094, 6.911, 21.648], [5.146, 1.914, 18.149], [0.149, 4.304, 16.027], [1.772, 3.023, 15.58], [1.843, 1.339, 23.462], [3.592, 0.193, 23.037], [8.389, 7.268, 16.506], [8.835, 6.595, 23.474], [7.174, 8.685, 17.626], [6.772, 3.16, 17.702], [5.21, 3.054, 19.839], [3.595, 9.437, 21.455], [7.09, 5.445, 23.043], [8.838, 2.781, 21.941], [5.397, 5.541, 19.536], [8.796, 8.366, 19.916], [3.637, 6.013, 17.754], [8.803, 3.103, 19.847], [7.088, 0.195, 23.042], [8.839, 8.031, 21.938], [5.715, 1.021, 16.444], [1.837, 4.147, 23.415], [8.843, 9.404, 23.407], [5.355, 8.252, 19.773], [1.769, 1.889, 18.044], [1.839, 8.028, 21.938], [3.569, 3.318, 17.641], [0.626, 0.304, 16.596], [4.854, 9.112, 14.486], [5.337, 1.344, 23.469], [5.338, 2.783, 21.941], [5.342, 8.029, 21.94], [1.833, 6.59, 23.468], [7.09, 9.441, 21.458], [0.085, 5.443, 23.044], [7.271, 9.656, 19.423], [2.043, 2.963, 19.76], [1.84, 2.781, 21.939], [3.586, 5.443, 23.046], [10.366, 5.782, 17.556], [8.837, 1.344, 23.468], [7.09, 4.189, 21.46], [10.365, 9.657, 19.41], [1.758, 5.682, 15.882], [0.249, 3.258, 17.781], [4.142, 9.48, 11.932], [5.787, 8.984, 12.749], [7.653, 0.345, 15.066], [1.626, 6.792, 17.844], [2.204, 5.137, 10.518], [5.575, 0.312, 19.313], [7.051, 2.65, 15.581], [7.205, 7.995, 15.166], [4.44, 6.151, 14.966], [5.285, 5.022, 13.381], [2.955, 7.688, 14.43], [0.115, 0.842, 13.36], [6.089, 9.587, 16.028], [7.509, 4.298, 13.644], [3.209, 4.205, 13.638], [1.637, 2.806, 13.335], [1.963, 8.361, 16.358], [4.548, 8.76, 17.4], [5.235, 3.654, 15.124], [8.694, 5.596, 19.501], [9.574, 0.65, 15.113]]}, "run_times": ["melt and quench of 2 cells with the learned potential PET-MAD, 64 runs (166 atoms): 2,063 to 6,118 s each on 4 vCPUs (AMD EPYC, Intel Xeon).", "r²SCAN relaxation, 128 runs (166 atoms): 125 to 1,102 s each on 16 vCPUs (AMD EPYC, Intel Xeon).", "HSE06 single point, 4 runs (166 atoms): 423 to 1,475 s each on 16 vCPUs (AMD EPYC, Intel Xeon)."]}